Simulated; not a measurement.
{"material": "PtSSe on HfSe₂", "family": "stacked monolayers of transition-metal dichalcogenides", "design": {"first": "HfSe2", "second": "PtSSe"}, "what": "The band offsets of one monolayer on another. The barrier for an electron is the second sheet's conduction edge less the first's, and for a hole the first's valence edge less the second's. Where a sheet's two faces are of different elements, the one named last faces the other sheet. A polar sheet's free structure may be given either way up. No sheet's stability was tested. Structures are Cartesian, in Å.", "method": "Each free sheet is relaxed in r²SCAN+rVV10 within its structure type, after a rough relaxation in PBEsol. Its band edges against the vacuum are HSE06's, with r²SCAN's shift by spin–orbit coupling. A slightly strained common cell, relaxed in r²SCAN+rVV10, adds the dipole that joining makes. It stands for a twisted or incommensurate stack, on which the spacing and binding depend. The sheets' mixing of states and screening of each other are left out, as are excitons, and an alloy is one ordered cell. All is in VASP, without spin polarisation.", "check_against_measurements": {"summary": "Five measured barriers for electrons, all between dichalcogenides of Mo, W or Pt, were missed by 0.07 eV on average, and the difference between two that share a sheet by 0.13 eV, against 0.29 for predicting no change. Three are differences of excitons' energies that neglect their binding, so are probably too small (Baranowski 2017, Catanzaro 2023, Zhao 2024), one is converted from a valence offset (Li 2021, with Goryca 2019's gaps), and the only one from tunnelling spectra was missed by 0.26 eV (Zhang 2025). No polar sheet, no sheet of Zr, Hf or Pd, and no gap or binding energy was checked.", "properties": {"barrier for electrons": {"bar": "missed, with only five measured junctions and four independent changes, where it asks for six of each (their error in a change was 0.13 eV, against 0.29 for predicting none)", "least_change_taken_as_resolved": "0.3 eV"}}, "failed": {"barrier for holes": "an error in a change of 1.12 eV, against a bar of 0.35 and 1.07 for predicting no change, mostly through three doubtful measurements among nine"}}, "caution": "Some of these results are doubtful; see the notes after them.", "first": {"name": "HfSe2", "formula": "HfSe2", "structure_type": "octahedra, like CdI₂", "edges_against_the_facing_vacuum_eV": {"r2SCAN": {"valence": -5.887, "conduction": -4.928}, "HSE06": {"valence": -6.115, "conduction": -4.794}, "HSE06_with_spin_orbit_shift": {"valence": -5.924, "conduction": -4.792}}, "edges_in_this_cell's_zone": ["Γ", "M"], "gap_eV": 1.132, "least_direct_gap_eV": 2.052, "vacuum_rise_from_far_to_facing_side_eV": -0.0, "before_relaxing": {"symbols": ["Se", "Hf", "Se"], "cell": [[3.861, 0.0, 0.0], [-1.9305, 3.343724, 0.0], [0.0, 0.0, 17.046895]], "positions": [[-0.0, 2.229149, 7.0], [0.0, 0.0, 8.523448], [1.9305, 1.114575, 10.046895]]}, "relaxed": {"symbols": ["Se", "Hf", "Se"], "cell": [[3.752469, 0.0, 0.0], [-1.876235, 3.249734, 0.0], [0.0, 0.0, 17.114778]], "positions": [[-0.0, 2.166489, 7.0], [-0.0, 0.0, 8.557389], [1.876235, 1.083245, 10.114778]]}}, "second": {"name": "PtSSe", "formula": "PtSeS", "structure_type": "octahedra, like CdI₂", "edges_against_the_facing_vacuum_eV": {"r2SCAN": {"valence": -5.9, "conduction": -4.115}, "HSE06": {"valence": -6.179, "conduction": -3.911}, "HSE06_with_spin_orbit_shift": {"valence": -6.042, "conduction": -3.931}}, "edges_in_this_cell's_zone": ["Γ", "0.45 Å⁻¹ from Γ"], "gap_eV": 2.111, "least_direct_gap_eV": 2.29, "vacuum_rise_from_far_to_facing_side_eV": -0.744, "before_relaxing": {"symbols": ["S", "Pt", "Se"], "cell": [[3.4463, 0.0, 0.0], [-1.72315, 2.984583, 0.0], [0.0, 0.0, 16.970596]], "positions": [[-0.0, 1.989722, 7.0], [0.0, 0.0, 8.359818], [1.72315, 0.994861, 9.970596]]}, "relaxed": {"symbols": ["S", "Pt", "Se"], "cell": [[3.606292, 0.0, 0.0], [-1.803146, 3.12314, 0.0], [0.0, 0.0, 16.576884]], "positions": [[-0.0, 2.082093, 7.0], [-0.0, 0.0, 8.224162], [1.803146, 1.041047, 9.576884]]}}, "alignment": "type I, with both carriers lowest in HfSe₂", "barriers_from_first_into_second_eV": {"electron": 0.828, "hole": 0.151}, "stack": {"principal_strains": [[0.0001, 0.0001], [-0.0001, -0.0001]], "spacing_A": 3.461, "rigid_binding_meV_per_A2": 14.35, "rise_of_second_sheet_by_the_dipole_eV": -0.033, "before_relaxing": {"symbols": ["Se", "Hf", "Se", "Se", "Hf", "Se", "Se", "Hf", "Se", "Se", "Hf", "Se", "Se", "Hf", "Se", "Se", "Hf", "Se", "Se", "Hf", "Se", "Se", "Hf", "Se", "Se", "Hf", "Se", "Se", "Hf", "Se", "Se", "Hf", "Se", "Se", "Hf", "Se", "S", "Pt", "Se", "S", "Pt", "Se", "S", "Pt", "Se", "S", "Pt", "Se", "S", "Pt", "Se", "S", "Pt", "Se", "S", "Pt", "Se", "S", "Pt", "Se", "S", "Pt", "Se", "S", "Pt", "Se", "S", "Pt", "Se", "S", "Pt", "Se", "S", "Pt", "Se"], "cell": [[13.000803, 0.0, 0.0], [-6.500401, 11.259025, 0.0], [0.0, 0.0, 22.967662]], "positions": [[-1.083401, 9.38252, 7.0], [-3.250201, 9.382521, 8.557389], [-2.1668, 7.506016, 10.114778], [-1.083401, 5.629512, 7.0], [-3.250201, 5.629512, 8.557389], [-2.1668, 3.753008, 10.114778], [2.1668, 7.506016, 7.0], [-0.0, 7.506017, 8.557389], [1.083401, 5.629512, 10.114778], [5.417001, 9.38252, 7.0], [3.250201, 9.382521, 8.557389], [4.333601, 7.506016, 10.114778], [2.1668, 3.753008, 7.0], [-0.0, 3.753008, 8.557389], [1.083401, 1.876503, 10.114778], [5.417001, 5.629512, 7.0], [3.250201, 5.629512, 8.557389], [4.333601, 3.753008, 10.114778], [-4.333601, 7.506016, 7.0], [6.500401, 7.506017, 8.557389], [7.583802, 5.629512, 10.114778], [2.1668, -0.0, 7.0], [0.0, 0.0, 8.557389], [-5.417001, 9.38252, 10.114778], [5.417001, 1.876504, 7.0], [3.250201, 1.876504, 8.557389], [4.333601, -1e-06, 10.114778], [8.667202, 3.753008, 7.0], [6.500401, 3.753008, 8.557389], [7.583802, 1.876503, 10.114778], [8.667202, -0.0, 7.0], [6.500401, -0.0, 8.557389], [1.083401, 9.38252, 10.114778], [-1.083401, 1.876504, 7.0], [9.750602, 1.876504, 8.557389], [10.834003, -1e-06, 10.114778], [9.310556, 1.324772, 15.967662], [10.810649, 2.768236, 14.7435], [8.810525, 3.345622, 13.390778], [6.810402, 3.923008, 15.967662], [8.310494, 5.366473, 14.7435], [6.31037, 5.943859, 13.390778], [5.81034, 0.458693, 15.967662], [7.310432, 1.902158, 14.7435], [5.310309, 2.479543, 13.390778], [4.310247, 6.521245, 15.967662], [5.81034, 7.964709, 14.7435], [3.810216, 8.542095, 13.390778], [3.310186, 3.05693, 15.967662], [4.810278, 4.500394, 14.7435], [2.810154, 5.07778, 13.390778], [-4.190278, 10.851639, 15.967662], [3.810216, 1.036079, 14.7435], [1.810092, 1.613464, 13.390778], [1.810093, 9.119481, 15.967662], [3.310185, 10.562946, 14.7435], [1.310062, 11.140332, 13.390778], [0.810031, 5.655166, 15.967662], [2.310124, 7.098631, 14.7435], [0.31, 7.676016, 13.390778], [-0.190031, 2.190851, 15.967662], [1.310062, 3.634315, 14.7435], [-0.690062, 4.211701, 13.390778], [5.310309, 9.98556, 15.967662], [0.31, 0.17, 14.7435], [11.310679, 0.747386, 13.390778], [-1.690123, 8.253403, 15.967662], [-0.190031, 9.696867, 14.7435], [-2.190155, 10.274253, 13.390778], [10.310618, 4.789087, 15.967662], [-1.190093, 6.232552, 14.7435], [-3.190216, 6.809937, 13.390778], [7.810463, 7.387324, 15.967662], [-3.690247, 8.830788, 14.7435], [7.310432, 9.408174, 13.390778]]}, "relaxed": {"symbols": ["Se", "Hf", "Se", "Se", "Hf", "Se", "Se", "Hf", "Se", "Se", "Hf", "Se", "Se", "Hf", "Se", "Se", "Hf", "Se", "Se", "Hf", "Se", "Se", "Hf", "Se", "Se", "Hf", "Se", "Se", "Hf", "Se", "Se", "Hf", "Se", "Se", "Hf", "Se", "S", "Pt", "Se", "S", "Pt", "Se", "S", "Pt", "Se", "S", "Pt", "Se", "S", "Pt", "Se", "S", "Pt", "Se", "S", "Pt", "Se", "S", "Pt", "Se", "S", "Pt", "Se", "S", "Pt", "Se", "S", "Pt", "Se", "S", "Pt", "Se", "S", "Pt", "Se"], "cell": [[13.000803, 0.0, 0.0], [-6.500401, 11.259025, 0.0], [0.0, 0.0, 23.154414]], "positions": [[-1.083211, 9.382627, 7.000303], [-3.25023, 9.382948, 8.55745], [-2.164275, 7.507641, 10.115809], [-1.083121, 5.629231, 7.000447], [9.750328, 5.629723, 8.557153], [-2.168304, 3.752216, 10.118141], [2.166545, 7.50605, 7.000465], [3.8e-05, 7.506285, 8.55632], [1.082664, 5.629707, 10.11934], [5.416532, 9.382073, 7.000052], [3.250649, 9.382482, 8.556909], [4.335049, 7.503107, 10.115088], [2.167016, 3.753611, 7.000337], [-0.000404, 3.752795, 8.556755], [1.080019, 1.877863, 10.110452], [5.417562, 5.629275, 7.000315], [3.250433, 5.62916, 8.556667], [4.333357, 3.754324, 10.118496], [8.667841, 7.505323, 7.000131], [6.500743, 7.505993, 8.557547], [7.586824, 5.628577, 10.116891], [2.167206, 0.000571, 7.0], [-3.5e-05, -0.000167, 8.557854], [7.585607, 9.382243, 10.105964], [5.41728, 1.877325, 7.000321], [3.250021, 1.876346, 8.557387], [-2.166671, 11.262986, 10.113046], [8.667199, 3.752502, 7.000399], [6.500481, 3.752878, 8.557602], [7.583069, 1.876528, 10.120136], [8.666449, 4.3e-05, 7.000345], [6.500584, 0.000365, 8.55733], [1.083523, 9.382348, 10.118729], [11.916688, 1.87666, 7.000143], [9.750565, 1.876468, 8.557526], [4.331332, 11.255911, 10.111919], [9.310976, 1.32628, 16.154414], [10.810989, 2.769061, 14.929567], [8.81007, 3.346919, 13.572123], [6.809618, 3.92248, 16.15391], [8.309898, 5.366653, 14.929149], [6.307226, 5.943452, 13.57553], [5.811535, 0.458538, 16.153487], [7.310701, 1.902046, 14.928781], [5.312158, 2.477865, 13.573321], [4.309778, 6.519985, 16.153839], [5.809482, 7.963874, 14.931134], [3.808676, 8.54549, 13.577031], [3.310581, 3.055861, 16.154053], [4.809039, 4.500053, 14.929227], [2.811445, 5.077165, 13.57319], [-4.190105, 10.85213, 16.153008], [3.810585, 1.036368, 14.929651], [1.814869, 1.611896, 13.580334], [1.811003, 9.119128, 16.152961], [3.31024, 10.5628, 14.930272], [1.31056, 11.142184, 13.572989], [0.809578, 5.655085, 16.152946], [2.309227, 7.09768, 14.927828], [0.309239, 7.675435, 13.572836], [-0.190262, 2.191691, 16.153375], [1.3099, 3.634829, 14.928735], [-0.688472, 4.212122, 13.574039], [5.310345, 9.985918, 16.153786], [0.309982, 0.170337, 14.931538], [11.312296, 0.751373, 13.579157], [-1.689718, 8.253487, 16.152869], [-0.1895, 9.695904, 14.929135], [-2.190095, 10.270797, 13.578283], [-2.691216, 4.789789, 16.154114], [-1.189892, 6.232874, 14.928387], [-3.193809, 6.807772, 13.576133], [7.809887, 7.387051, 16.153761], [-3.689405, 8.830465, 14.931459], [7.308493, 9.408024, 13.584626]]}}, "notes_on_the_results": {"warnings": ["One barrier is too near zero for this method to settle the type of alignment."]}, "run_times": ["r²SCAN+rVV10 relaxation of a free sheet in VASP, on 9×9 k-points, 2 runs (3 atoms): 334 to 416 s each on 16 vCPUs (AMD EPYC, Intel Xeon).", "r²SCAN and HSE06 bands of a free sheet in VASP, on 12×12 k-points (3 atoms): 106 s on 16 vCPUs (Intel Xeon).", "r²SCAN bands of a free sheet with spin–orbit coupling in VASP, on 24×24 k-points (3 atoms): 241 s on 16 vCPUs (AMD EPYC).", "r²SCAN and HSE06 bands of a free sheet in VASP, on 18×18 k-points (3 atoms): 274 s on 16 vCPUs (AMD EPYC).", "r²SCAN bands of a free sheet with spin–orbit coupling in VASP, on 36×36 k-points (3 atoms): 374 s on 16 vCPUs (Intel Xeon).", "r²SCAN+rVV10 search for the stack's spacing in VASP, on 2×2 k-points (75 atoms): 2,256 s on 60 vCPUs (AMD EPYC).", "r²SCAN+rVV10 relaxation of the stack in VASP, on 2×2 k-points (75 atoms): 1,048 s on 60 vCPUs (AMD EPYC).", "r²SCAN+rVV10 energy and dipole of the stack in VASP, on 2×2 k-points (75 atoms): 1,025 s on 60 vCPUs (AMD EPYC).", "r²SCAN+rVV10 energy and dipole of the stack's lower sheet in VASP, on 2×2 k-points (36 atoms): 730 s on 60 vCPUs (AMD EPYC).", "r²SCAN+rVV10 energy and dipole of the stack's upper sheet in VASP, on 2×2 k-points (39 atoms): 377 s on 60 vCPUs (AMD EPYC)."]}